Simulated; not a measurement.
{"formula": "CaHfGe2O7", "space_group": "C2", "property": "lattice thermal conductivity", "of": {"temperature_K": 300}, "method": {"name": "the phonons' Boltzmann equation by relaxation times, with three-phonon and isotope scattering, and wave-like tunnelling between branches, on forces from r²SCAN", "program": "The DFT code and phono3py 4.13, with our own scripts for the force constants", "known_error": "In our tests near 300 K, some in PBEsol, crystals that were too anharmonic for this method or had imaginary modes came out at 0.3 to 4 times the measured value."}, "notes": ["The crystal is taken as perfectly ordered, and any mixing of its elements on one kind of site, as in a solid solution, would usually lower the conductivity, and greatly if their masses differ widely.", "Wavevectors q are in the reciprocal axes of the conventional cell.", "The values leave out spin–orbit coupling.", "The remaining notes are on the crystal's structure and ground state.", "The gap in r²SCAN is typically 20 to 30% too narrow, by our tests."], "caution": "Some of these results are doubtful; see the notes after them.", "values": {"conductivity_W_per_m_K": null}, "structure": {"cell": {"a": 6.995, "b": 8.765, "c": 4.871, "beta": 101.55}, "sites": [["Ca", "2a", 0, 0, 0], ["Hf", "2a", 0, 0.6055, 0], ["Ge", "4c", 0.2196, 0.2814, 0.42], ["O", "2b", 0, 0.2098, 0.5], ["O", "4c", 0.1109, 0.7907, 0.2673], ["O", "4c", 0.1874, 0.4514, 0.2303], ["O", "4c", 0.2299, 0.6336, 0.7959]], "relaxed_in": "r²SCAN", "starting_structure": "a calculated one from the Open Quantum Materials Database"}, "ground_state": {"method": "r²SCAN", "program": "dft", "energy_above_hull_meV_per_atom": 0, "magnetic_order": "none"}, "notes_on_the_results": {"notes": ["The conductivity isn't settled, since the fitted force constants give imaginary phonons, among them a long sound wave of 11i cm⁻¹ at q = (0, 1/5, 0) (in the Brillouin zone of C2), moving the atoms mostly along c, with 28% of its kinetic energy on Ca, 25% on Ge, 25% on Hf and 23% on O, so the crystal may be unstable at 0 K in this method, though the error from the fit or the k-points can be as large in a soft mode.", "With the imaginary modes simply left out, phono3py gives 1.5 W/(m K) at 300 K, as a mean over directions, with principal values from 1.2 to 1.9. That is by relaxation times and tunnelling, and without four-phonon scattering. It may be far off, and counts as no value. In our test in DFT, five real crystals with modes of up to 110i cm⁻¹ came out at 0.3 to 1.9 times their measured conductivities.", "Its harmonic spectrum, by frozen waves, leaves it unsettled whether any mode is imaginary. The lowest came out at 3i cm⁻¹ at q = (0, 1/4, 0)."]}, "run_times": {"this_property": ["Drawing of randomly displaced supercells: 2 s on 4 vCPUs (Intel Xeon).", "r²SCAN single point, 38 runs: from 8 s (44 atoms, 12 k-points) to 17 s (55 atoms, 9 k-points) on 16 vCPUs, summing to 7.1 min.", "r²SCAN single point, 108 runs: from 10 s (33 atoms, 6 k-points) to 26 s (55 atoms, 6 k-points) on 4 vCPUs (AMD EPYC), summing to 31 min.", "r²SCAN DFPT permittivity and Born charges with their ground state (11 atoms, 75 k-points, further k-points of its own for the field's response): 13 s on 16 vCPUs (AMD EPYC).", "phono3py, harmonic phonons, after a fit of force constants to given forces (11 atoms, 770 q-points): 96 s on 16 vCPUs (AMD EPYC).", "phono3py, phonon Boltzmann transport by relaxation times with three-phonon scattering, after a fit of force constants to given forces (11 atoms, 770 q-points): 5.5 min on 16 vCPUs (Intel Xeon).", "Together these used 5.9 vCPU-hours."]}}